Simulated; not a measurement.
{"formula": "MoRh6Zn", "space_group": "P4/mmm", "property": "optical response and colour of a metal", "method": {"name": "r²SCAN", "program": "dft", "known_error": "In our tests on 21 metals, its reflectance near 633 nm missed the measured one by 4 percentage points in the median, but by 19 to 28 in copper, TiN and AuAl₂, and in an earlier test by 38 in VN."}, "notes": ["The spectrum is that of independent particles, without local fields or spin–orbit coupling. The free electrons' damping isn't calculated, but taken as 0.1 eV. The transitions between bands are smeared by 0.1 eV, and their lifetimes, which would smooth peaks and dips, are left out.", "A reflectance is a flat surface's at normal incidence, and the colour is that of its mirror reflection in daylight. They and ε are means over polarisations. The film is free-standing and has that mean ε, and the sunlight is AM1.5G. The sphere is far smaller than the wavelength, and a value for a range is a mean over photon energy.", "The lowest plasmon is taken as the first energy at which ε₁ rises through zero with an ε₂ under 2, or under 5 if that zero is sharp. The strongest peak of energy loss can lie far higher. Over 8 eV ε₁ often grazes zero, so the plasmon can be many eV wide, and another zero could have counted. Its energy hasn't been tested against measurement."], "values": {"unscreened_plasma_energy_of_free_electrons_eV": 4.92, "least_unscreened_plasma_energy_over_polarisations_eV": 4.08, "polarisation_of_plasmon_and_onset": "across c", "lowest_plasmon_eV": 22.43, "interband_onset_eV": null, "reflectance_percent": {"450 nm": 72, "550 nm": 74, "633 nm": 71, "650 nm": 70}, "permittivity_at_633_nm": {"ε1": -8.1, "ε2": 58}, "interband_ε2": {"0.5 eV": 100, "0.75 eV": 79, "1 eV": 77, "1.25 eV": 68, "1.5 eV": 52, "2 eV": 56, "3 eV": 23, "5 eV": 6.0}, "plasmonic_quality_−ε1/ε2_at_633_nm": 0.14, "colour_CIELAB": {"L*": 89, "a*": -2, "b*": 1, "C*": 2}, "sunlight_absorbed_by_an_opaque_piece_percent": 28, "daylight_through_a_10_nm_film_percent": 7, "width_of_hyperbolic_range_eV": 0.0, "absorption_of_a_small_sphere_in_water_um2_per_um3": {"400 to 700 nm": 6.5, "700 to 1350 nm": 2.4}, "mean_interband_ε2_from_800_to_2500_nm": 73}, "structure": {"cell": {"a": 3.82, "c": 7.598}, "sites": [["Mo", "1a", 0, 0, 0], ["Rh", "1c", 0.5, 0.5, 0], ["Rh", "1d", 0.5, 0.5, 0.5], ["Rh", "4i", 0, 0.5, 0.2461], ["Zn", "1b", 0, 0, 0.5]], "relaxed_in": "r²SCAN", "starting_structure": "a calculated one from the Alexandria database"}, "ground_state": {"method": "r²SCAN", "program": "dft", "energy_above_hull_meV_per_atom": 18, "magnetic_order": "none"}, "notes_on_the_results": {"notes": ["The free electrons' plasma energy is 4.92 eV (5.3 across c and 4.1 along c). The plasmon is given for light polarised across c, where the crystal conducts best. That polarisation's ε₁ first rises through zero at 0.75 eV, but with an ε₂ of 82 that is too damped to count as a plasmon. The lowest zero that is sharp, or has little loss, is the plasmon at 22.43 eV.", "For light polarised across c, the ε₂ of the transitions between bands is already over 1 at 0.3 eV, the lowest energy that is looked at, so no onset is given. A clear window, in which it stays under 1 just above the plasmon, is looked for only where the plasmon lies under 5 eV.", "The absorption of a small sphere of it in water has no strong, clear peak between 0.5 and 5 eV, but rises to 72 μm² per μm³ by 5 eV. The sphere's plasmon needs ε₁ near −3.5 and a small ε₂.", "From 1.45 eV to 1.93 eV, ε₁ is negative for one polarisation and positive for another, and that is the widest of several such stretches. But to count as hyperbolic it has to be larger in size than ε₂ in both, and no such range is 0.05 eV wide. Within that stretch it comes nearest at 1.57 eV, where ε is −5.4 + 52i across c and 5.2 + 49i along c."]}, "run_times": {"this_property": ["r²SCAN single point with independent-particle optics (8 atoms, 512 k-points, 136 bands, k·p interpolation between the k-points): 1.9 min on 4 vCPUs (AMD EPYC)."]}}